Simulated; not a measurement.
{"title": "COF₂ breaking its C–F bond, on bare amorphous Al₂O₃", "sort": "an etchant's dissociation", "process": "chemical etching, by neutral molecules or atoms in a vacuum, with no ions, light or solvent", "equation": "the surface + COF₂(g) → COF (on 1 Al and 1 O) + F (on 1 Al), with the surface's O71–Al89 parted", "notation": "A star marks an atom that is bound to the rest of the solid, a dot a dangling bond, and (g) one molecule or atom in the gas.", "surface": "bare amorphous Al₂O₃.", "molecules": ["COF₂, carbonyl fluoride"], "series": [{"series": "A molecule breaks one of its bonds on a bare surface (the surface: bare amorphous Al₂O₃)", "what_changes": "the etchant", "here": "COF₂"}, {"series": "A molecule breaks one of its bonds on a bare surface (the etchant: COF₂)", "what_changes": "the surface and its site", "here": "bare amorphous Al₂O₃"}], "method": {"slab": "The slab was cut from a glass that the learned potential PET-MAD-S 1.6 quenched from the melt, and that r²SCAN+rVV10 relaxed to zero stress. Its lower part is held, and carries three split water molecules. That potential placed the water, and annealed the slab, and r²SCAN+rVV10 then chose among several forms. For this record DFT relaxed all but the 52 held atoms of the slab's 99 (Al₃₆H₆O₅₇), in a periodic cell of 10.36 by 10.70 Å at 90° (1.11 nm²) that is 25 Å high. The cell's sides and the held atoms' places were set beforehand, with our DFT code, another plane-wave PAW code.", "dft": "Plane-wave PAW DFT in VASP 6.6.1, with a cutoff of 500 eV, the Γ point alone, Gaussian smearing of 0.01 eV and a dipole correction. Each gas is one molecule in a box, at the same cutoff. The PAW datasets are VASP's Al, C_GW_new, F_GW_new, H_GW and O_GW_new, whose projectors are applied in real space on slabs. Structures were converged on r²SCAN+rVV10's own forces, to 0.03 eV/Å unless a doubt says otherwise, by our optimiser, in which a learned potential only chooses the next point. Each energy is then a single point from a fresh start, with its total moment held at a whole number. Where a closed shell on a slab had orbitals that polarise easily, or a narrow gap, a start with opposed moments was tried too, and a triplet if that won, if the gap was narrow or, in r²SCAN+rVV10, if one atom had filled and empty levels close together. A molecule with a small gap was tried at other total moments. Other methods began from r²SCAN+rVV10's moments, and on a slab kept an open shell's total. The lowest state is given, and that search can miss a lower one. The values in HSE06-D3(BJ), rev-vdW-DF2 and RPBE are such single points on r²SCAN+rVV10's structures, and not those methods' own minima or saddles. RPBE has no dispersion term, so can put a state that dispersion binds, as it does a large adsorbed molecule, far too high. Short launches in RPBE start each run, seed its spins, and print the charges of r²SCAN+rVV10's orbitals, which they then hold still. Their energies and forces, of which VASP can warn, aren't used. HSE06's exact exchange is on VASP's coarser grid (PRECFOCK = Fast), which by an estimate puts about 1% of such cases off by 0.02 to 0.05 eV, or over 10% of a small value.", "search": "Paths were searched with the potential PET-MAD (PET-MAD-S 1.6, learned from r²SCAN without spin), with D3(BJ) added. From 16 choices of reacting atoms it relaxed 112 poses with the bonds half made, tried to climb from 17 of them to saddles, and drove the bonds from 10 other starts, and found 12 paths, repeats included. 4 of the lowest paths were then tried in DFT. The record gives one that runs downhill from the gas if there is one, and otherwise the lowest, preferring those without side reactions. Each saddle has a negative curvature in DFT, and was followed down on both sides. A lower path, or another reaction altogether, may exist. Any barrier between the gas and the path's start wasn't searched for in DFT. Beside those counts, a second search from 40 new starts, with another learned potential, offered DFT one further path. The path that is given came from it. The lowest product was sought from poses of the whole gas, and then by 200 relaxations in another learned potential, with the fragments set down at random sites or as in like cases' products. DFT relaxed 4 of the forms that those searches gave. The times that are listed leave out those searches' runs on the potentials.", "zero_point_terms": "They are harmonic, from the vibrations of 11 atoms at and around the reacting bonds, with all the others held. DFT's are from central differences of 0.03 Å, which soften the turning of an X–H, so that a free H₂'s or HF's reads up to about 200i cm⁻¹. "}, "known_errors": ["This sort of step hasn't been checked against measurements. Where 17 saddles from the same search were set against experiments, mostly for small molecules on silicon and metals, r²SCAN+rVV10's energy from the gas was off by 0.38 eV on average (70% of their mean size), and too low in 16. These checks, and any counts of repeated searches, are from calculations in our DFT code, another code. The quickest 26 of 28 steps that were searched afresh in both codes had the same sort of outcome, though in one a search found only a part of the path. Their r²SCAN+rVV10 barriers and other energies differed by a mean 0.018 eV (under 2%), and by at most 0.05 eV but for two reaction energies (0.13 and 0.28 eV), whose searches probably found different products. The other 2 weren't compared.", "In a random 44 steps with a whole barrier, a harder search from another seed moved that by a mean 0.04 eV (3%), and lowered no highest saddle by over 0.05 eV, but in two it found only a barrier 0.3 or 0.5 eV (5 or 48%) higher. Of eight with a partial or stray path, it lowered one by 1.05 eV (75% of those barriers' mean). Of 11 with no barrier, it gave a saddle in one. ", "Energies are electronic ones, extrapolated to no smearing, with no zero-point, thermal or entropy terms and no spin–orbit coupling. They hold for this slab and coverage, and the slab's size wasn't varied for this case.", "The usual search tries only some starts, at nearby pairs of sites, so for a dissociation it can miss a much easier route, such as an attack from another side or by a farther atom."], "doubts": ["This is one patch of 1.1 nm² of one glass, whose sites differ from each other and from other patches'.", "Some of these results are doubtful; see the notes after them."], "reacting_bonds": {"mechanism_searched": "One C–F bond parts. The halves were drawn towards open atoms of the surface, but are free to end anywhere, or to part further.", "site_and_mechanism": "with F drawn to Al and C to O", "bonds_to_break": ["F102–C100"], "pairs_that_the_search_drew_together": ["Al89–F102", "O71–C100"]}, "outcome": "One saddle was found on the path. The lowest product found with no other bond of the gas parted is another form of COF (on 1 Al and 1 O) + F (on 1 Al).", "values": [{"quantity": "barrier, for a later part of the step", "definition": "The energy of the saddle less that of the path's start.", "eV": {"r²SCAN+rVV10": 0.03, "HSE06-D3(BJ)": 0.1, "rev-vdW-DF2": 0.02, "RPBE": 0.02}, "agreement": "The slab's 3 methods with dispersion span 0.08 eV.", "zero_point_term_to_add_eV": {"r²SCAN+rVV10": -0.02}}, {"quantity": "saddle's energy from the gas, for a later part of the step", "definition": "The energy of the saddle less that of the reactants apart. It's negative where the saddle lies below the gas's level.", "eV": {"r²SCAN+rVV10": -1.76, "HSE06-D3(BJ)": -1.57, "rev-vdW-DF2": -1.49, "RPBE": -0.78}, "agreement": "The slab's 3 methods with dispersion agree on the sign, and span 0.27 eV, or 15% of r²SCAN+rVV10's value. RPBE, without dispersion, has the same sign as r²SCAN+rVV10.", "zero_point_term_to_add_eV": {"r²SCAN+rVV10": 0.04}}, {"quantity": "reverse barrier, for a part of the step", "definition": "The energy of the saddle less that of the path's end.", "eV": {"r²SCAN+rVV10": 0.11, "HSE06-D3(BJ)": 0.16, "rev-vdW-DF2": 0.08, "RPBE": 0.21}, "agreement": "The slab's 3 methods with dispersion span 0.08 eV, or 73% of r²SCAN+rVV10's value.", "zero_point_term_to_add_eV": {"r²SCAN+rVV10": -0.01}}, {"quantity": "adsorption energy, as an adduct", "definition": "The energy of the path's start less that of the reactants apart. It's negative where the gas binds, and includes the adduct's new bond (O71–C100 at 1.38 Å). Only places near the reacting sites were searched.", "eV": {"r²SCAN+rVV10": -1.79, "HSE06-D3(BJ)": -1.67, "rev-vdW-DF2": -1.51, "RPBE": -0.8}, "agreement": "The slab's 3 methods with dispersion agree on the sign, and span 0.28 eV, or 16% of r²SCAN+rVV10's value. RPBE, without dispersion, has the same sign as r²SCAN+rVV10.", "zero_point_term_to_add_eV": {"r²SCAN+rVV10": 0.06}}, {"quantity": "adsorption energy with no adduct", "definition": "The energy of the adsorbed complex less that of the reactants apart. That is the lowest state found in which the gas has formed no such bond. This case's series take this value.", "eV": {"r²SCAN+rVV10": -0.82}}, {"quantity": "reaction energy", "definition": "The energy of the path's end less that of the reactants apart. It's negative where the step releases energy. The product is the minimum in which this path ends, and may not be the lowest.", "eV": {"r²SCAN+rVV10": -1.87, "HSE06-D3(BJ)": -1.73, "rev-vdW-DF2": -1.57, "RPBE": -1.0}, "agreement": "The slab's 3 methods with dispersion agree on the sign, and span 0.30 eV, or 16% of r²SCAN+rVV10's value. RPBE, without dispersion, has the same sign as r²SCAN+rVV10.", "zero_point_term_to_add_eV": {"r²SCAN+rVV10": 0.06}}, {"quantity": "reaction energy to the lowest product found", "definition": "The energy of the same bond's splitting, to the lowest product of a separate search over sites and conformers, which a learned potential proposed and DFT relaxed. No path to that product was calculated. This case's series take this value. In it C100 is bonded to O101, O71, F103 and Al89; F102 is bonded to Al75. The lowest product also has O50–Al88, O56–Al88 and Al58–O82 formed, and O67–Al75 and O71–Al89 parted, which its energy includes.", "eV": {"r²SCAN+rVV10": -3.3, "HSE06-D3(BJ)": -3.17, "rev-vdW-DF2": -3.11, "RPBE": -2.37}, "agreement": "The slab's 3 methods with dispersion agree on the sign, and span 0.19 eV, or 6% of r²SCAN+rVV10's value. RPBE, without dispersion, has the same sign as r²SCAN+rVV10."}], "notes": ["In the potential, 1 of the 12 paths that were found reached the product with no saddle."], "states": {"about": "All of these are r²SCAN+rVV10's, unless a key names another method. An atom's number is its place in the cell, and a bonded neighbour is any atom within about 1.3 times the sum of the covalent radii, which at a saddle can be a mere contact. Energies count from the surface before the step, with any arriving gas far away. An imaginary wavenumber is from DFT's curvature along a direction that the optimiser's model gave, so its size is roughly a lower limit. Stiff vibrations are the harmonic ones above 1300 cm⁻¹, of the atoms around the reacting bonds alone. A slab's gap and edges are those of the whole thin slab at its k-points, surface states and underside included, so they aren't the material's own. Where a molecule has no bound empty level, its LUMO is a state of its box. The dipole is the whole cell's, and is positive where its positive end is on top. Bader's charges are from VASP's smooth valence density, in basins that critic2 found, and in tests lay up to 0.23 e from those of our DFT code (about 6% of Si's, and 10% of H's). ", "in_order": [{"state": "the surface before the step", "is": "a minimum", "bonded_neighbours_Å": {"O71": "Al88 1.67, Al89 1.77", "Al89": "O71 1.77, O90 1.81, O56 1.84, O78 1.88, O81 1.97"}, "bader_charges_e": {"O71": -1.61, "Al89": 2.51}, "gap_eV": {"r²SCAN+rVV10": 4.3, "HSE06-D3(BJ)": 5.36}, "band_edges_from_the_vacuum_eV": {"r²SCAN+rVV10": {"highest_filled": -7.2, "lowest_empty": -2.9}, "HSE06-D3(BJ)": {"highest_filled": -8.05, "lowest_empty": -2.69}}, "dipole_e_Å": -0.66}, {"state": "the arriving gas", "is": "a molecule of COF₂", "lengths_Å": {"F102–C100": 1.32}, "stiff_vibrations_per_cm": [1967], "bonded_neighbours_Å": {"C100": "O101 1.17, F102 1.32, F103 1.32", "F102": "C100 1.32"}, "bader_charges_e": {"C100": 2.46, "F102": -0.65}, "homo_lumo_gap_eV": {"r²SCAN+rVV10": 7.49, "HSE06-D3(BJ)": 9.05}}, {"state": "the adsorbed complex", "is": "a minimum off the path, the lowest that was found with the gas whole, which may lie at another site", "energy_eV": -0.82, "lengths_Å": {"F102–C100": 1.28, "O101–Al88": 1.99, "C100–Al88": 2.94}, "other_bonds_since_the_reactants": "Al88–O101 formed"}, {"state": "the path's start", "is": "a minimum", "energy_eV": -1.79, "lengths_Å": {"F102–C100": 1.51, "Al89–F102": 2.06, "O71–C100": 1.38}, "stiff_vibrations_per_cm": [1357], "bonded_neighbours_Å": {"O71": "C100 1.38, Al88 1.83, Al89 1.98", "Al89": "O90 1.79, O56 1.84, O78 1.86, O81 1.89, O71 1.98, F102 2.06", "C100": "O101 1.30, O71 1.38, F103 1.33, F102 1.51, Al88 2.24", "F102": "C100 1.51, Al89 2.06"}, "bader_charges_e": {"O71": -1.39, "Al89": 2.52, "C100": 2.33, "F102": -0.66, "sum over the atoms from the gas": -0.33}, "gap_eV": {"r²SCAN+rVV10": 4.43, "HSE06-D3(BJ)": 5.51}, "dipole_e_Å": -0.85, "other_bonds_since_the_reactants": "Al88–C100 and Al88–O101 formed"}, {"state": "the saddle", "is": "a saddle", "energy_eV": -1.76, "lengths_Å": {"F102–C100": 1.79, "Al89–F102": 1.83, "O71–C100": 1.33}, "stiff_vibrations_per_cm": [1344, 1485], "bonded_neighbours_Å": {"O71": "C100 1.33, Al88 1.84, Al89 2.16", "Al89": "O90 1.80, O78 1.87, O81 1.88, O56 1.89, O71 2.16, F102 1.83", "C100": "O101 1.27, O71 1.33, F103 1.31, F102 1.79, Al88 2.21", "F102": "C100 1.79, Al89 1.83"}, "bader_charges_e": {"O71": -1.38, "Al89": 2.53, "C100": 2.36, "F102": -0.72, "sum over the atoms from the gas": -0.34}, "gap_eV": {"r²SCAN+rVV10": 4.42, "HSE06-D3(BJ)": 5.49}, "dipole_e_Å": -0.78, "other_bonds_since_the_reactants": "Al88–C100 and Al88–O101 formed, and O71–Al89 parted"}, {"state": "the path's end", "is": "a minimum", "energy_eV": -1.87, "lengths_Å": {"F102–C100": 2.3, "Al89–F102": 1.71, "O71–C100": 1.28}, "stiff_vibrations_per_cm": [1519, 1577], "bonded_neighbours_Å": {"O71": "C100 1.28, Al88 1.86", "Al89": "F102 1.71, O90 1.79, O81 1.83, O78 1.88, O56 1.95", "C100": "O101 1.26, O71 1.28, F103 1.29, Al88 2.17", "F102": "Al89 1.71"}, "bader_charges_e": {"O71": -1.34, "Al89": 2.52, "C100": 2.43, "F102": -0.84, "sum over the atoms from the gas": -0.36}, "gap_eV": {"r²SCAN+rVV10": 4.42, "HSE06-D3(BJ)": 5.5}, "dipole_e_Å": -0.79, "other_bonds_since_the_reactants": "Al88–C100 and Al88–O101 formed, and O71–Al89 parted"}]}, "structures": {"about": "Positions in Å of the reacting groups and the atoms that hold them, with the vacuum along +z. The minima and saddles are r²SCAN+rVV10's. The slab is periodic in its plane, so two bonded atoms may be printed a cell apart.", "the path's start": "O56 8.52 5.86 13.51; O71 8.81 7.11 15.82; O78 6.44 7.07 14.86; O81 6.08 4.63 14.89; Al88 10.62 6.86 15.98; Al89 7.64 5.67 15.12; O90 8.75 4.29 15.38; C100 8.72 6.85 17.18; O101 9.89 6.46 17.61; F102 7.65 5.80 17.17; F103 8.13 7.82 17.87", "the saddle": "O56 8.51 5.88 13.54; O71 8.85 7.27 15.87; O78 6.44 7.06 14.85; O81 6.06 4.61 14.88; Al88 10.65 6.88 15.95; Al89 7.61 5.64 15.18; O90 8.77 4.29 15.37; C100 8.81 7.00 17.17; O101 9.90 6.51 17.62; F102 7.52 5.77 17.01; F103 8.10 7.79 17.94", "the path's end": "O56 8.52 5.91 13.60; O71 8.98 7.68 16.17; O78 6.46 7.04 14.84; O81 6.01 4.58 14.84; Al88 10.68 6.97 15.93; Al89 7.52 5.54 15.23; O90 8.76 4.25 15.37; C100 9.10 7.30 17.38; O101 10.12 6.62 17.68; F102 7.43 5.78 16.92; F103 8.31 7.75 18.29"}, "notes_on_the_results": {"doubts": ["The path starts from an adduct, with O71–C100 formed already. No saddle was located for that, and any adsorption energy may be an adduct's."]}, "run_times": ["search for the step's paths with the learned potential PET-MAD and D3(BJ) (103 atoms): 5,386 s on 16 vCPUs (AMD EPYC).", "starts for a second search with the learned potential PET-MAD and D3(BJ) (103 atoms): 461 s on 8 vCPUs (AMD EPYC).", "searches for saddles and their ends with a learned potential, and not DFT (103 atoms): 103 s on one shared H100.", "single points on a second search's paths with the learned potential PET-MAD and D3(BJ) (103 atoms): 89 s on 4 vCPUs (AMD EPYC).", "r²SCAN+rVV10 relaxation in VASP, with the learned potential PET-MAD choosing the steps, 8 runs (99 to 103 atoms): 216 to 518 s each on 32 vCPUs (AMD EPYC, Intel Xeon).", "r²SCAN+rVV10 single point in VASP, after a rough start in RPBE, 11 runs (99 to 103 atoms): 160 to 236 s each on 32 vCPUs (AMD EPYC, Intel Xeon).", "r²SCAN+rVV10 relaxation of a molecule in VASP, with the learned potential PET-MAD choosing the steps (4 atoms): 619 s on 8 vCPUs (AMD EPYC).", "r²SCAN+rVV10 single point of a molecule in VASP, after a rough start in RPBE (4 atoms): 80 s on 8 vCPUs (AMD EPYC).", "r²SCAN+rVV10 search for saddles and their ends in VASP, with the learned potential PET-MAD choosing the steps (103 atoms): 2,714 s on 32 vCPUs (AMD EPYC).", "rev-vdW-DF2 single point in VASP, after a rough start in RPBE, 5 runs (99 to 103 atoms): 107 to 147 s each on 16 vCPUs (AMD EPYC, Intel Xeon).", "RPBE single point in VASP, after a rough start in RPBE, 5 runs (99 to 103 atoms): 91 to 174 s each on 16 vCPUs (AMD EPYC, Intel Xeon).", "HSE06-D3(BJ) single point in VASP, after a rough start in RPBE, 5 runs (99 to 103 atoms): 282 to 391 s each on 32 vCPUs (AMD EPYC, Intel Xeon).", "rev-vdW-DF2 single point of a molecule in VASP, after a rough start in RPBE (4 atoms): 43 s on 8 vCPUs (AMD EPYC).", "RPBE single point of a molecule in VASP, after a rough start in RPBE (4 atoms): 26 s on 8 vCPUs (AMD EPYC).", "HSE06-D3(BJ) single point of a molecule in VASP, after a rough start in RPBE (4 atoms): 36 s on 8 vCPUs (AMD EPYC).", "r²SCAN+rVV10 force constants by finite differences in VASP, 4 runs (99 to 103 atoms): 1,869 to 3,486 s each on 32 vCPUs (AMD EPYC, Intel Xeon).", "r²SCAN+rVV10 force constants by finite differences in VASP (4 atoms): 555 s on 8 vCPUs (AMD EPYC)."]}